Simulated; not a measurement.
{"formula": "Rb2FeCl2F2", "space_group": "C2/m", "property": "refractive index and optical absorption", "method": {"name": "r²SCAN+U by independent particles, moved to HSE06's gap, without excitons, local fields, phonons or spin–orbit coupling", "program": "dft", "known_error": "We have no test on magnets, and in our tests on 54 other crystals with direct gaps over 1.2 eV, it missed the refractive index measured below the gap by 3% on average."}, "notes": ["In a magnet one shift for all transitions is crude, and those within an ion's own shell, which colour many such crystals, are missing.", "The onsets share the error of HSE06's gap. In our tests on 44 magnetic insulators of 3d metals, HSE06 missed the measured gap, mostly an edge of absorption, by 0.7 eV on average, and was usually too wide.", "The remaining notes are on the crystal's structure and ground state.", "In our tests on five chlorides and bromides, the gap in r²SCAN with a U was up to 1.5 eV too narrow. We have tested no fluoride, whose gap may be several eV too narrow.", "r²SCAN+U can choose the wrong magnetic order, or give one to a crystal that really has none."], "caution": "Some of these results are doubtful; see the notes after them.", "values": {"refractive_index_at_long_wavelengths": 1.61, "electronic_permittivity": 2.6, "refractive_index_at_589_nm": 1.63, "refractive_index_at_589_nm_by_polarisation": {"at 13° from a": 1.6, "at 17° from c": 1.64, "along b": 1.66}, "birefringence_at_long_wavelengths": 0.046, "birefringence_at_589_nm": 0.052, "abbe_number": 46, "onset_of_direct_absorption_at_1_per_μm_eV": 4.59, "onset_above_band_gap_eV": 0.4, "onset_of_direct_absorption_at_10_per_μm_eV": 6.44, "direct_absorption_at_589_nm_per_μm": 0, "efficiency_of_an_ideal_solar_cell_0.5_μm_thick_by_direct_absorption_percent": 0.0}, "structure": {"cell": {"a": 12.793, "b": 3.963, "c": 7.332, "beta": 119.99}, "sites": [["Rb", "4i", 0.1779, 0, 0.7059], ["Fe", "2a", 0, 0, 0], ["Cl", "4i", 0.4562, 0, 0.7285], ["F", "4i", 0.1659, 0, 0.0723]], "relaxed_in": "r²SCAN+U (U = 2.5 eV on Fe)", "starting_structure": "a calculated one from the Alexandria database"}, "ground_state": {"method": "r²SCAN+U", "program": "dft", "energy_above_hull_meV_per_atom": 15, "magnetic_order": "ferromagnetic", "kind_of_order_is_decided_in_this_method": false}, "notes_on_the_results": {"notes": ["Every transition is moved up by 0.46 eV, which makes the least direct gap 4.41 eV, as in HSE06. The band gap in HSE06 is 4.19 eV, and without phonons nothing is absorbed between the two.", "The transition across r²SCAN+U's least direct gap, at Γ, is forbidden or nearly so: its Kane energy 2|p|²/m is under 0.01 eV. The first transition at that point whose mean Kane energy is 1 eV or more lies 1.62 eV higher.", "Some polarisation reaches 1 per μm at 4.54 eV, but from 4.80 to 6.03 eV none does, and only at 6.40 eV do they all. The first polarisation lies along b and the last at 18° from a, 90° apart. In between, the strongest absorption falls back to 0.00 per μm, at 4.98 eV.", "Up to 11 eV, the mean ε₂, smoothed by 0.1 eV, has peaks of 0.23 at 4.7 eV, 1.2 at 6.6 eV and 2.9 at 9.5 eV.", "A weaker band lies below the main absorption, and the onset at 1 per μm may be either's.", "The remaining notes are on the crystal's structure and ground state.", "The magnetic order is undecided, since the lowest states are too close to rank with confidence.", "The gap depends on the order: in r²SCAN+U and on the same k-points, another state, with opposed spins and no net moment, has a gap that is 0.06 eV wider."]}, "run_times": {"this_property": ["HSE06 single point with band energies, 2 runs (7 atoms, 36 k-points, bands at 7 k-points, spin-polarised): 22 s each on 16 vCPUs (Intel Xeon).", "PBEsol+U single point, 2 runs (7 atoms, 24 k-points, spin-polarised): 4 to 11 s each on 4 vCPUs (Intel Xeon).", "PBEsol+U search for the lowest filling of the orbitals (7 atoms, 24 k-points, spin-polarised, light settings): 32 s on 4 vCPUs (Intel Xeon).", "r²SCAN+U single point with independent-particle optics (7 atoms, 288 k-points, 69 bands, k·p interpolation between the k-points, spin-polarised): 48 s on 16 vCPUs (Intel Xeon).", "r²SCAN+U single point with independent-particle optics (7 atoms, 288 k-points, 1 k-point for the optics, 21 empty bands, spin-polarised): 27 s on 16 vCPUs (Intel Xeon).", "Together these used 35 vCPU-minutes."]}}